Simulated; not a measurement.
{"formula": "La3Sb2Te", "space_group": "P-3m1", "property": "electric field gradients and quadrupole couplings", "method": {"name": "r²SCAN+rVV10", "program": "dft", "known_error": "In our tests on 74 crystals, 83 quadrupole couplings of various elements lay typically 10% from the measured ones, and within 25% four times in five, though small ones can be far off."}, "notes": ["The gradients are for atoms at rest. Vzz is the tensor's principal value of largest size. A coupling is the size of eQVzz/h, for the isotope's tabulated quadrupole moment Q (Stone, IAEA, INDC(NDS)-0833, 2021). A site's number counts its element's sites in the structure's order.", "Spin–orbit coupling is left out, which can move the gradients at and beside Sb and Te. In our tests it moved some heavy elements' by next to nothing, and Bi's in Bi₂Se₃ by over half."], "caution": "Some of these results are doubtful; see the notes after them.", "values": {"sites": {"La1": {"Vzz_1e21_V_per_m2": -0.24, "asymmetry": 0.0, "isotope": "139La", "quadrupole_coupling_size_MHz": 1.17, "highest_NQR_line_MHz": 0.251}, "La2": {"Vzz_1e21_V_per_m2": 0.65, "asymmetry": 0.0, "isotope": "139La", "quadrupole_coupling_size_MHz": 3.23, "highest_NQR_line_MHz": 0.692}, "Sb": {"Vzz_1e21_V_per_m2": 1.43, "asymmetry": 0.0, "Vzz_axis": "along c", "isotope": "121Sb", "quadrupole_coupling_size_MHz": 18.8, "highest_NQR_line_MHz": 5.65}, "Te": {"Vzz_1e21_V_per_m2": -2.18, "asymmetry": 0.0}}}, "structure": {"cell": {"a": 4.602, "c": 11.283}, "sites": [["La", "1a", 0, 0, 0], ["La", "2d", "1/3", "2/3", 0.3262], ["Sb", "2d", "1/3", "2/3", 0.8325], ["Te", "1b", 0, 0, 0.5]], "relaxed_in": "r²SCAN+rVV10", "starting_structure": "a calculated one from the Open Quantum Materials Database"}, "ground_state": {"method": "r²SCAN+rVV10", "program": "dft", "energy_above_hull_meV_per_atom": 7, "magnetic_order": "none"}, "notes_on_the_results": {"notes": ["By Löwdin's projections, Sb's p orbital along the axis of Vzz holds 1.30 electrons, and the two across it 1.30 each on average. These counts move charge from anions to cations, so they compare only between sites with like neighbours, and to about 0.03 electron. In our tests an imbalance of under 0.2 electron followed the gradient poorly.", "At La1, La2 and Te, a coarser mesh of k-points may change the gradient by up to a quarter, or by 0.04 × 10²¹ V/m² where it is small.", "The remaining notes are on the crystal's structure and ground state.", "The crystal lies 7 meV per atom above another structure of this formula, one from Alexandria in space group Immm."]}, "run_times": {"this_property": ["r²SCAN+rVV10 single point with electric field gradients, 2 runs (6 atoms): 11 s (1,125 k-points) and 15 s (1,944 k-points) on 16 vCPUs (AMD EPYC).", "r²SCAN+rVV10 single point (6 atoms, 605 k-points): 29 s on 4 vCPUs (Intel Xeon).", "Together these used 8.9 vCPU-minutes."]}}